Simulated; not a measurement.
{"formula": "Ta3Te2", "space_group": "I4/mmm", "property": "plasma frequency and Fermi velocity", "method": {"name": "r²SCAN+rVV10", "program": "The DFT code and BoltzTraP2 26.3.1", "known_error": "In our tests on 28 metals, its plasma frequencies missed the measured ones by 13% in the median and were mostly too high, most of all in the magnets Fe and FeSn, at 1.7 and 2.6 times the measured."}, "notes": ["BoltzTraP2 interpolated the bands from 456 irreducible k-points. The sums over the Fermi surface are at 300 K, without spin–orbit coupling. The plasma frequency is Drude's, unscreened. All electrons are taken to have one mean free path λ, which isn't calculated. Correlations that make electrons heavier are left out."], "structure": {"cell": {"a": 3.475, "c": 18.498}, "sites": [["Ta", "2a", 0, 0, 0], ["Ta", "4e", 0, 0, 0.4196], ["Te", "4e", 0, 0, 0.1625]], "relaxed_in": "r²SCAN+rVV10", "starting_structure": "a calculated one from the Alexandria database"}, "values": {"plasma_frequency_eV": 4.27, "rms_fermi_velocity_1e5_m_per_s": 5.98, "resistivity_times_mean_free_path_1e-16_ohm_m2": 17.0, "lowest_plasma_frequency_eV": 1.76, "highest_plasma_frequency_eV": 5.08, "resistivity_times_mean_free_path_along_best_axis_1e-16_ohm_m2": 12.3, "resistivity_times_mean_free_path_along_worst_axis_1e-16_ohm_m2": 74.2}, "ground_state": {"method": "r²SCAN+rVV10", "program": "dft", "energy_above_hull_meV_per_atom": 16, "magnetic_order": "none"}, "notes_on_the_results": {"notes": ["The plasma frequency is 5.08 eV in the ab plane and 1.76 along c, with a root mean square of 4.27.", "The resistivity times λ is 12.3 × 10⁻¹⁶ Ω m² in the ab plane and 74.2 along c, with a harmonic mean of 17.0."]}, "run_times": {"this_property": ["r²SCAN+rVV10 single point with band energies, 2 runs (5 atoms, 512 k-points): 10 s (bands at 72 k-points) and 15 s (bands at 198 k-points) on 4 vCPUs (AMD EPYC).", "r²SCAN+rVV10 single point with band energies, 3 runs (5 atoms, 512 k-points): from 7 s (bands at 320 k-points) to 11 s (bands at 456 k-points) on 16 vCPUs (AMD EPYC), summing to 27 s.", "BoltzTraP2, band interpolation and Boltzmann transport, 3 runs (5 atoms, 5 bands): from 5 s (72 irreducible k-points) to 6 s (456 irreducible k-points) on 4 vCPUs (AMD EPYC), summing to 17 s.", "Together these used 10 vCPU-minutes."]}}